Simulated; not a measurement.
{"formula": "TiGe2", "space_group": "P6_222", "property": "vacancy", "of": {"defect": "Ti vacancy", "charge": 0}, "method": {"name": "r²SCAN supercell, relaxed in a fixed cell", "program": "dft", "known_error": "In 25 pure metals the vacancy's energy was 0.3 eV from the measured one on average and up to 1.1 eV off; no alloy or metallic compound was checked, and of magnetic compounds only two oxides, whose O vacancies were 0.3 and 0.9 eV too high."}, "notes": ["It is in a supercell of 72 atoms that repeats every 9.8 Å.", "In the compound the chemical potential of Ti is at most its element's, and wherever it is lower, the vacancy costs less by as much."], "caution": "The crystal's structure or ground state is in some doubt; see the notes after the results.", "values": {"formation_energy_with_its_atom_put_in_its_element_eV": 3.33, "the_same_with_no_atom_moved_eV": 3.44, "element_as": "ω-Ti (space group P6/mmm, lower in r²SCAN than its usual form)", "change_of_net_moment_muB": 0.0}, "structure": {"cell": {"a": 4.918, "c": 6.782}, "sites": [["Ti", "3c", 0.5, 0, 0], ["Ge", "6i", 0.1661, 0.3322, 0]], "relaxed_in": "r²SCAN", "starting_structure": "a calculated one from the Alexandria database"}, "ground_state": {"method": "r²SCAN", "program": "dft", "energy_above_hull_meV_per_atom": 62, "magnetic_order": "none"}, "notes_on_the_results": {"notes": ["Relaxing moves the nearest atoms: 10 Ge by 0.01 Å inwards on average.", "A learned potential (PET-OMat) gave DFT its first guess, and found no other low minimum by pushing the atoms around this vacancy.", "The remaining notes are on the crystal's structure and ground state.", "Another structure of this formula, one built by analogy with a form of HfGe₂, in space group Cmcm, lies 24 meV per atom below the crystal.", "Another structure of this formula, one from the Materials Project in space group Fddd, lies 14 meV per atom below the crystal."]}, "run_times": {"this_property": ["The learned potential PET-OMat, relaxations of a supercell with a vacancy (71 atoms, 1 defect position): 27 s on 16 vCPUs (AMD EPYC).", "r²SCAN relaxation in a fixed cell, 2 runs (18 k-points, 4 steps): 59 s (72 atoms) and 61 s (71 atoms) on 16 vCPUs (AMD EPYC).", "r²SCAN single point, 4 runs (71 atoms): from 51 s (18 k-points) to 3.4 min (180 k-points) on 16 vCPUs (AMD EPYC), summing to 7.1 min.", "r²SCAN single point, 2 runs (9 atoms): 8 s (144 k-points) and 30 s (1,440 k-points) on 4 vCPUs (AMD EPYC).", "Together these used 2.6 vCPU-hours.", "Its runs, timed or not, include those on the perfect crystal, but not any shared ones behind its element's energy."]}}